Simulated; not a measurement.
{"subject": "Segregation of Al to the coincidence interface of Ru(0001) with O-terminated α-quartz SiO2(0001)", "series": ["Guests at the coincidence interface of Ru(0001) with O-terminated α-quartz SiO2(0001), in which the guest changes", "Al at the interfaces of Ru (hcp), in which the other material or the faces that meet changes"], "method": "Plane-wave PAW r²SCAN, at a cutoff of 540 eV, with no spin–orbit coupling, zero-point energy or entropy. The periodic cell has 159 sites and one guest for every 0.82 nm² of the interface, 9.8 Å from its images. Its size is fixed, and its second interface, whose atoms are held, is 14.3 Å away across the Ru. The learned potential PET-MAD proposed forms at the interface from 41 starts. r²SCAN relaxed 5 of those forms, mostly the likeliest to be lowest. The perfect crystal, in a cell of 96 sites, was searched likewise. The starts had the guest both on sites and in holes, and an atom that it replaces goes to the perfect crystal. One of the forms at the interface came instead from our search for this guest's hops. A guest beside a vacancy wasn't tried, and a large one may lie lower there. Nor was it tried on the sites of the SiO2 or inside that, where it may lie lower. Relaxations ran to 0.015 eV/Å, looser than the program's default, on 6 k-points with a Gaussian smearing of 0.25 eV. Each energy is a single point on 31 k-points, at a smearing of 0.15 eV, with a search for lower electronic states, extrapolated to no smearing. In those the program solves a few k-points and interpolates to the rest, which isn't its default, and the search's trials take a coarser mesh. The other cells' meshes are about as dense. The other methods are such single points on r²SCAN's lowest structures, scaled to their own volume of Ru: PBEsol (510 eV, lengths × 0.9954) and RPBE (510 eV, lengths × 1.0116). Neighbours are an element's atoms up to 1.25 times as far as its nearest. A segregation energy is a form's energy less that of the guest's lowest form in the perfect crystal, so a negative one means that the interface binds it. Whether the guest would dissolve or precipitate isn't tested.", "known_errors": "In our tests on 6 cases at interfaces, twice the area moved the lowest segregation energy by 0.04 eV on average (8% of the mean size, and at most 0.11 eV), and the change in the work of separation by 0.07 eV on average (8% of the mean size, and at most 0.18 eV). Harder searches on other potentials found a form over 0.05 eV lower, in the bulk or at the interface, in none of 20 random cases, and on the faces in 4 of 20. None of those tests had a compound wire or SiO2. ", "lab_check": "Too few measurements could be compared to pass or fail our segregation energies at interfaces. Against the only one, a loosely measured enthalpy at Al's interface with Al₂O₃, r²SCAN bound the guest too weakly, by 57% of the measured size.", "clean_interface": {"method": "r²SCAN", "surface_cells_of_wire_and_partner": [13, 4], "angle_between_their_shortest_lattice_vectors_deg": 13.9, "wire_strain_percent": 0, "partner_principal_strains_percent": [-0.9, -0.9], "wire_thickness_A": 14.3, "partner_thickness_A": 11.2, "wire_atoms_in_a_full_layer": 13, "wire_atoms_added_at_the_interface": 0, "wires_outer_layers": [{"atoms": 13, "spacing_from_the_partners_first_layer_A": 1.63}], "pairs_across_the_interface": {"Ru-O": {"shortest_A": 1.97, "within_2.54_A": {"pairs_per_nm2": 19.4, "mean_A": 2.16}}, "Ru-Si": {"shortest_A": 2.73, "within_3.08_A": {"pairs_per_nm2": 4.9, "mean_A": 2.97}}}, "work_of_parting_one_layer_within_the_wire_J_m2": 5.56, "bonds_that_the_partners_bare_face_formed_A": {"O-O": [1.61, 1.61, 1.61, 1.61]}, "found_by": "learned potentials' searches over translations and the number of the wire's atoms, with the lowest forms relaxed in r²SCAN. The orientation and termination were chosen, and the interface was kept sharp."}, "doubts": ["Some of these results are doubtful; see the notes after them."], "in_the_perfect_crystal": [{"form": "in place of Ru", "r²SCAN": {"site_without_the_guest": {"neighbours": "12 Ru at a mean 2.67 Å", "Voronoi_volume_A3": 13.5}, "guest_to_neighbours_A": {"Ru": [2.67, 2.67, 2.67, 2.67, 2.67, 2.67, 2.72, 2.72, 2.72, 2.72, 2.72, 2.72]}, "guest_Voronoi_volume_A3": 13.8, "largest_move_of_the_host_A": 0.03, "guest_Bader_charge_e": 2.05}}], "at_the_interface": [{"form": "interstitial, 1.5 Å from the plane, towards the SiO2", "such_places_per_nm2": 1.21, "r²SCAN": {"nearest_site_of_the_clean_cell_A": 1.82, "guest_to_neighbours_A": {"O": [1.74, 1.74, 1.81, 1.94]}, "guest_Voronoi_volume_A3": 9.9, "largest_move_of_the_host_A": 1.11, "guest_Bader_charge_e": 2.55, "segregation_energy_eV": -3.18}}, {"form": "interstitial, 1.4 Å from the plane, towards the SiO2", "such_places_per_nm2": 1.21, "r²SCAN": {"nearest_site_of_the_clean_cell_A": 1.56, "guest_to_neighbours_A": {"O": [1.72, 1.76, 1.81, 1.96]}, "guest_Voronoi_volume_A3": 9.5, "largest_move_of_the_host_A": 0.85, "guest_Bader_charge_e": 2.55, "segregation_energy_eV": -2.86}}, {"form": "in place of Ru, on the plane", "such_places_per_nm2": 1.21, "r²SCAN": {"site_without_the_guest": {"neighbours": "2 O at a mean 2.36 Å and 9 Ru at a mean 2.67 Å", "Voronoi_volume_A3": 13.7}, "guest_off_that_site_A": 0.75, "guest_to_neighbours_A": {"O": [1.82, 1.83]}, "guest_Voronoi_volume_A3": 13.9, "largest_move_of_the_host_A": 0.26, "guest_Bader_charge_e": 2.02, "segregation_energy_eV": -1.66}}], "lowest_form": {"segregation_energy_eV": {"r²SCAN": -3.18, "PBEsol": -2.7, "RPBE": -2.5}, "agreement": "The methods agree on the sign. In r²SCAN, PBEsol and RPBE the interface binds the guest. They span 0.68 eV, or 21% of the largest."}, "cohesion": {"method": "The cell is parted between its two materials by 13 Å of vacuum, with a dipole correction, and relaxed. The change in the work of separation is the guest's energy on the faces less that in its lowest form at the interface (Rice and Wang's measure), so a positive one strengthens it and a negative one embrittles it. This is ideal brittle parting, with no plasticity, and it matters only as far as the guest gathers there. r²SCAN relaxed 3 of the potential's forms on the faces. The two materials stay joined at the cell's second interface.", "lab_check": "This sort missed its lab check, of the sign of a guest's effect on adhesion. With the guest in the lowest form that counted on either face, r²SCAN (in some cases r²SCAN+rVV10) had the right sign in 12 of 13 cases where it lowers a measured adhesion, and in 6 of 11 where it raises one (3 of 11 before we found values on oxides' faces unsound, and stopped counting them). With the guest kept on the wire's face those were 9 of 13 and 9 of 11. Most of the measurements are loose, and a bare face can be far more reactive than a real one.", "doubts": ["The bare oxygen-rich face is far more reactive than a real one, and the lowest way of pairing its oxygens wasn't searched for.", "Some of these results are doubtful; see the notes after them."], "with_the_guest_on_the_face_of_the_wire": {"form": "in place of Ru, 0.2 Å beyond the outermost plane of the face of Ru", "r²SCAN": {"site_without_the_guest": {"neighbours": "9 Ru at a mean 2.66 Å"}, "guest_to_neighbours_A": {"Ru": [2.73, 2.73, 2.73, 2.73, 2.73, 2.73, 2.73, 2.73, 2.73]}, "largest_move_of_the_host_A": 0.04, "guest_Bader_charge_e": 1.48, "change_in_work_function_eV": -0.03, "segregation_energy_eV": -1.03}, "change_in_work_of_separation_eV_per_guest": {"r²SCAN": 2.15, "PBEsol": 1.58, "RPBE": 1.59}, "at_this_coverage": {"r²SCAN": {"J_m2": 0.42, "percent_of_the_clean_work": 9.7}}, "agreement": "The methods agree on the sign. In r²SCAN, PBEsol and RPBE it raises the work of this parting, which may not be the easiest. They span 0.57 eV, or 27% of the largest."}, "with_the_guest_on_the_face_of_the_other_material": "No value is given. That parting may be the easier one.", "notes_on_the_results": {"doubts": ["So its faces are metastable, and the value of a guest that disturbs them is unsure by up to about 3.3 eV."]}}, "structure": {"about": "The lowest form at the interface, relaxed in r²SCAN, in Å, from the guest outwards. The interface is normal to z.", "cell": [[9.465, 2.342, 0.0], [-6.761, 7.026, 0.0], [0.334, -0.033, 25.426]], "atoms": "Al 0.00 0.00 0.00; O -0.08 1.72 -0.26; O 1.74 -0.09 0.00; O -1.72 -0.51 -0.24; O -0.26 -1.40 1.32; Si -1.66 -1.97 0.52; Ru -1.28 -0.53 -2.34; Ru 1.53 -0.51 -2.28; Ru 0.15 1.82 -2.34; Si -0.44 3.04 0.62; Si 2.90 -1.02 0.64; Si 0.78 -1.91 2.51; O -1.46 2.39 1.69; O -1.29 -3.11 -0.54; O 2.21 -1.95 1.79; O 1.52 1.43 2.92; Ru 0.09 -2.85 -2.30; O 0.65 -0.86 3.70; O 0.92 3.49 1.36; Ru -2.57 1.82 -2.35; O 3.50 -1.83 -0.60; O -2.76 -2.43 1.58; O -2.89 0.52 2.89; Ru 2.89 1.83 -2.33; Si -2.93 1.99 2.22; O 4.05 -0.16 1.35; Si 1.95 2.92 2.45; Ru 0.18 0.25 -4.34; Si 1.07 0.62 4.25; O 0.25 -3.35 2.94; Ru -2.49 -2.89 -2.34; Ru -3.95 -0.47 -2.24; O -4.00 1.95 1.02; O -4.55 -0.36 -0.28; Ru 2.89 -2.84 -2.30; Ru 4.19 -0.60 -2.31; Ru -1.18 -2.09 -4.36; Ru 1.52 -2.09 -4.32; Ru 1.56 4.18 -2.35; Ru -2.55 0.26 -4.37; O -0.21 1.30 4.94; Ru -1.18 2.59 -4.36; Ru 2.88 0.26 -4.34; Si -5.17 0.92 0.49; Ru 1.53 2.59 -4.34; Si -3.62 -0.27 4.10; O -3.23 3.09 3.37; O 1.75 3.89 3.74; O 2.31 0.49 5.28; Si 5.30 -0.36 2.35; O -2.50 -0.60 5.21; Si -0.49 -4.02 4.22; O -1.65 -3.04 4.77; Ru -5.28 1.86 -2.35; O 3.32 -1.84 4.80; Ru -3.89 -2.07 -4.32; O 5.23 -1.87 2.94; O -6.03 0.53 1.83; O 5.19 0.70 3.55; Ru -3.87 2.60 -4.37; Si -1.71 -1.84 5.88; O -1.25 3.70 5.08; O -6.16 1.70 -0.54; Ru 4.23 -2.09 -4.36; O 5.81 -2.83 -0.32; Si -0.56 2.53 5.94; O -0.25 -1.44 6.40; Si 4.41 -2.75 4.05; Ru -1.17 -0.52 -6.48; Ru 1.54 -0.53 -6.48; Ru 5.60 -2.89 -2.31; Ru 0.19 1.81 -6.48; Si 3.07 -0.76 5.97; O -4.81 0.62 4.73; Ru -5.22 0.26 -4.34; O 0.56 -4.22 5.41; Ru 0.19 -2.86 -6.48; Ru -2.51 1.81 -6.50; O 0.84 3.05 6.55; Ru 2.89 1.81 -6.48; Ru -2.53 -2.87 -6.48; Ru -3.87 -0.54 -6.49; O 2.18 -1.34 7.16; O -1.54 2.11 7.15; Ru 2.88 -2.87 -6.49; Ru 4.25 -0.52 -6.48; Ru 1.54 4.15 -6.48; Si 0.70 -1.61 7.72; O -2.50 -2.27 7.20; O -4.00 2.36 6.49; O 4.51 -0.37 6.58; Si -5.28 1.60 5.92; Ru -6.58 2.62 -4.37; Ru 6.92 -2.10 -4.35; Ru -5.22 1.82 -6.49; Si 1.94 3.05 7.73; Ru 0.21 0.24 -8.61; Si -3.03 2.44 7.74; O 0.36 -0.44 8.82; Ru -1.15 -2.10 -8.61; Ru -2.50 0.24 -8.62; Ru 1.55 -2.09 -8.61; Ru 5.60 -2.87 -6.48; O 0.59 -3.01 8.51; Ru -1.14 2.59 -8.61; O 1.90 1.75 8.72; Ru 2.91 0.25 -8.62; Ru 1.56 2.58 -8.61; O -6.06 0.74 7.03; O -3.37 1.27 8.86; Si 5.52 -0.22 7.82; Ru -3.86 -2.10 -8.62; Ru -3.85 2.59 -8.61; O 1.66 4.33 8.66; Ru 4.26 -2.09 -8.62; O 3.69 -3.19 8.56; Ru -5.21 0.24 -8.62; O 4.94 0.93 8.84; Ru -0.76 -0.60 10.51; Ru 0.63 1.77 10.50; Ru 1.83 -0.58 10.50; O 5.79 -1.44 8.89; Ru -1.13 -0.55 -10.74; Ru 1.57 -0.54 -10.76; Ru 0.22 1.81 -10.74; Ru 0.60 -2.96 10.49; Ru -2.17 1.70 10.57; Ru 3.21 1.76 10.42; Ru -3.46 -0.59 10.48; Ru 0.22 -2.88 -10.74; Ru -6.56 2.59 -8.62; Ru -2.16 -2.96 10.53; Ru -2.48 1.81 -10.74; Ru 6.96 -2.10 -8.61; Ru 2.93 1.80 -10.76; Ru 3.33 -2.96 10.48; Ru -2.48 -2.88 -10.76; Ru -3.84 -0.54 -10.75; Ru 1.92 4.13 10.56; Ru 2.91 -2.87 -10.75; Ru 4.66 -0.62 10.51; Ru 4.26 -0.54 -10.76; Ru 1.58 4.14 -10.75; Ru -4.76 1.75 10.51; Ru -5.19 1.80 -10.75; Ru 5.62 -2.89 -10.74; Ru 5.98 -2.90 10.54; Ru 0.55 0.20 12.56; Ru -0.78 -2.15 12.53; Ru -2.14 0.19 12.58; Ru -0.77 2.53 12.55; Ru 1.92 -2.15 12.53; Ru 3.27 0.21 12.51; Ru 1.93 2.53 12.54; Ru -3.50 -2.13 12.54; Ru -3.49 2.56 12.57; Ru -4.84 0.19 12.53; Ru 4.61 -2.15 12.55; Ru -6.18 2.53 12.55; Ru 7.33 -2.15 12.57"}, "notes_on_the_results": {"doubts": ["A form that counts at the interface moves three or more of the host's atoms by over 0.6 Å in this narrow cell, so its energy may depend on the coverage. "]}, "run_times": ["relaxations with the learned potential PET-MAD, which propose the guest's sites, 3 runs (96 to 159 atoms): 134 to 753 s each on 16 vCPUs (AMD EPYC, Intel Xeon).", "r²SCAN relaxation, 4 runs (96 to 159 atoms): 108 to 465 s each on 8 vCPUs (AMD EPYC).", "r²SCAN single point, with a search for lower electronic states, in the DFT code, 2 runs (96 atoms): 428 to 598 s each on 16 vCPUs (AMD EPYC).", "PBEsol stresses of the perfect crystal, for its lattice, in the DFT code (2 atoms): 13 s on 16 vCPUs (AMD EPYC).", "PBEsol single point, with a search for lower electronic states, in the DFT code, 2 runs (96 atoms): 361 to 561 s each on 8 vCPUs (AMD EPYC, Intel Xeon).", "RPBE stresses of the perfect crystal, for its lattice, in the DFT code (2 atoms): 13 s on 16 vCPUs (AMD EPYC).", "RPBE single point, with a search for lower electronic states, in the DFT code, 2 runs (96 atoms): 391 to 1,672 s each on 8 vCPUs (AMD EPYC, Intel Xeon).", "r²SCAN relaxation, 9 runs (158 to 160 atoms): 552 to 1,606 s each on 16 vCPUs (AMD EPYC, Intel Xeon).", "r²SCAN single point, with a search for lower electronic states, in the DFT code, 2 runs (159 atoms): 54 to 86 s each on one H200.", "r²SCAN relaxation, 6 runs (159 to 160 atoms): 20 to 26 s each on one H100.", "r²SCAN single point, with a search for lower electronic states, in the DFT code, 5 runs (159 to 160 atoms): 55 to 98 s each on one H100.", "PBEsol single point, with a search for lower electronic states, in the DFT code, 3 runs (159 to 160 atoms): 31 to 46 s each on one H100.", "PBEsol single point, with a search for lower electronic states, in the DFT code, 2 runs (159 atoms): 25 to 33 s each on one H200.", "RPBE single point, with a search for lower electronic states, in the DFT code, 4 runs (159 to 160 atoms): 28 to 50 s each on one H100.", "r²SCAN relaxation (159 atoms): 20 s on one H200.", "RPBE single point, with a search for lower electronic states, in the DFT code (159 atoms): 42 s on one H200."]}